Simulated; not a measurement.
{"material": "CrB on AlGaN₂(10-10)", "family": "contacts to nitride semiconductors", "design": {"semiconductor": "AlGaN2", "face": "(10-10)", "contact": "CrB"}, "name": "CrB on AlGaN₂(10-10)", "semiconductor": "AlGaN2", "semiconductor_face": "(10-10)", "contact": "CrB", "contact_structure": "relaxed from COD 9008948", "contact_space_group": "Cmcm", "spin": "none, so any magnetic order is left out", "terminating_element": null, "segregated_element": null, "method": "Periodic cells of alternating semiconductor and contact, each with two interfaces and its own orientation of the contact, which takes the strain. The learned potential PET-MAD chose each cell's endings and arrangement. Our DFT code then relaxed all but the semiconductor's middle in r²SCAN (PAW, 480 eV). A barrier joins r²SCAN's Fermi level to the bulk's HSE06 band edges through the electrostatic potential in that middle, with spin–orbit coupling in the valence edge. It is the named face's, and the interface energy is the mean of that face's and the opposite one's. The interface energy is against the bulk semiconductor and the strained contact, whose strain energy is the learned potential's, at the chemical potentials given, which are in the middle of any range that is left free, and against the pure element for any added atoms. That with no reservoir has each cell at the potentials that favour it least, of those that the two crystals allow with the difference between the two mixed elements held as given. A relaxation has settled once its forces are under 0.12 eV/Å and the next step promises under 0.03 eV, or once they are under 0.35 eV/Å and two steps have gained under 0.03 eV.", "check_against_measurements": {"summary": "This method failed its comparison with measurements on such contacts. Against published electron barriers of 13 contacts on GaN and AlN, it was 1.16 eV off (root mean square), though studies of n-type and p-type layers differ by more than that among themselves. Within one study, the difference between two contacts was 1.00 eV off, which is worse than the 0.42 eV of predicting none. AlGaN₂, BN, most compounds and interface energies are unchecked. That comparison came before the search was made to favour stoichiometric faces, and a rerun of most of its cases was still worse than predicting none. The calculated gaps of GaN and AlN are 3.15 and 5.61 eV, against a measured 3.43 (Liu et al., MRS Proceedings) and 6.02 (Physical Review B 82, 075208, 2010). So these values are this method's, and aren't known to be a real contact's.", "properties": {}}, "notes": ["this face is nonpolar, but the ordered crystal's two sides differ, so the barrier is one side's, and is rough, as the potential's slope in the semiconductor's middle is followed in a straight line to the face", "every interface is clean and at 0 K; the search lets the outer 3 to 4 Å of each crystal mix, which for a reactive metal can take up most or all of the contact, as that may be only 11 Å thick", "the search is short and can miss the lowest arrangement, and the barriers have no image lowering or band bending", "the k-mesh is shifted to leave out the zone's centre, so states at a band's very edge aren't sampled; a negative barrier means that the Fermi level lies in the band, and its size is rough", "VASP supplied the band edges' small steps from the k-mesh to the true extrema, and the spin–orbit shift", "the two mixed elements' chemical potentials differ as the energies of formation of AlN and GaN do, or as nearly as the contact allows", "in choosing the cells, any more or less N than a stoichiometric face has was priced at whichever end of the semiconductor's range of chemical potentials favours it least", "AlGaN₂ is an ordered crystal, which stands for the alloy with equal parts"], "electron_barrier_eV": 1.79, "hole_barrier_eV": 2.39, "hse06_band_gap_eV": 4.18, "interface_energy_J_per_m2": 3.06, "interface_energy_with_no_reservoir_J_per_m2": 3.21, "values_are": "means over the cells", "cells_without_a_result": 0, "barrier_standard_error_eV": 0.16, "barrier_standard_error_is": "from the 0.27 eV by which such a contact's cells usually scatter", "chemical_potentials_against_the_elements_eV": {"Al": -2.6, "Ga": -0.65, "N": -0.65, "Cr": -0.54, "B": -0.54}, "cells": [{"contact_face": "(111)", "contact_strains_percent": [0.6, -3.7], "area_angstrom2": 32.1, "formula": "Al18B26Cr24Ga20N38", "electron_barrier_eV": 1.77, "hole_barrier_eV": 2.42, "interface_energy_J_per_m2": 2.99, "rough_electron_barrier_at_the_opposite_face_eV": 0.81, "k_mesh": [6, 4, 1], "largest_force_eV_per_angstrom": 0.075, "relaxation_settled": true, "thickest_mixed_layer_angstrom": 0.0, "contact_atoms": 50, "contact_atoms_over_3.6_angstrom_from_the_semiconductors": 29, "structure_from_the_learned_potential": {"lattice_angstrom": [[0.0, 5.098, 0.0], [-6.291, 0.0, 0.0], [1.831, -2.119, 38.878]], "species": ["B", "B", "Cr", "Cr", "Cr", "Cr", "B", "B", "B", "Cr", "Cr", "B", "Cr", "Cr", "B", "B", "N", "N", "Ga", "Ga", "Al", "Al", "N", "N", "N", "N", "Ga", "Ga", "Al", "Al", "N", "N", "N", "N", "Ga", "Ga", "Al", "N", "Al", "N", "Ga", "N", "Ga", "N", "Al", "N", "Al", "N", "Ga", "N", "Ga", "N", "Al", "N", "Al", "N", "Ga", "N", "Ga", "N", "Al", "N", "Al", "N", "Ga", "N", "Ga", "N", "Al", "N", "Al", "N", "Ga", "N", "Ga", "N", "Al", "Al", "N", "N", "N", "N", "Ga", "Ga", "Al", "Al", "N", "N", "N", "N", "Ga", "Ga", "B", "B", "B", "B", "Cr", "Cr", "Cr", "B", "B", "Cr", "B", "B", "Cr", "Cr", "Cr", "Cr", "B", "B", "B", "B", "Cr", "Cr", "Cr", "Cr", "B", "B", "B", "B", "Cr", "Cr", "Cr", "Cr", "B", "B"], "cartesian_positions_angstrom": [[-3.021, 1.669, -17.29], [-6.17, 4.214, -17.291], [-4.231, 5.006, -17.111], [-1.094, 2.466, -17.083], [-4.908, 2.492, -16.696], [-1.767, 5.014, -16.655], [-6.126, 0.739, -16.561], [-2.951, 3.273, -16.495], [-4.91, 0.851, -15.276], [-6.085, 4.178, -15.195], [-2.952, 1.486, -15.186], [-1.774, 3.339, -15.124], [-3.684, 4.209, -14.788], [-0.485, 1.56, -14.774], [-4.855, 2.433, -14.535], [-1.786, 5.05, -13.936], [-0.448, 5.069, -13.333], [-3.054, 0.342, -13.265], [-3.102, 2.489, -13.076], [-6.234, 2.988, -13.028], [-3.159, 5.051, -11.392], [-0.063, 5.11, -11.382], [-3.109, 3.155, -11.331], [-6.262, 3.236, -11.204], [-4.742, 0.559, -10.533], [-1.606, 0.568, -10.471], [-4.691, 2.502, -10.388], [-1.558, 2.511, -10.372], [-4.726, 5.088, -8.639], [-1.581, 5.091, -8.616], [-4.704, 3.199, -8.623], [-1.573, 3.203, -8.607], [-6.292, 0.576, -7.746], [-3.157, 0.575, -7.743], [-6.284, 2.54, -7.697], [-3.143, 2.537, -7.687], [-6.289, 0.008, -5.894], [-6.289, 3.213, -5.91], [-3.148, 0.007, -5.893], [-3.145, 3.213, -5.904], [-1.573, 2.55, -4.994], [-1.573, 0.584, -4.994], [-4.718, 2.55, -4.994], [-4.718, 0.584, -4.994], [-4.718, 0.012, -3.178], [-4.718, 3.217, -3.178], [-1.573, 0.012, -3.178], [-1.573, 3.217, -3.178], [-6.291, 2.55, -2.27], [-6.291, 0.584, -2.27], [-3.145, 2.55, -2.27], [-3.145, 0.584, -2.27], [-3.145, 0.012, -0.454], [-3.145, 3.217, -0.454], [-6.291, 0.012, -0.454], [-6.291, 3.217, -0.454], [-4.718, 2.55, 0.454], [-4.718, 0.584, 0.454], [-1.573, 2.55, 0.454], [-1.573, 0.584, 0.454], [-1.573, 0.012, 2.27], [-1.573, 3.217, 2.27], [-4.718, 0.012, 2.27], [-4.718, 3.217, 2.27], [-3.145, 2.55, 3.178], [-3.145, 0.584, 3.178], [-6.291, 2.55, 3.178], [-6.291, 0.584, 3.178], [-6.291, 0.012, 4.994], [-6.291, 3.217, 4.994], [-3.145, 0.012, 4.994], [-3.145, 3.217, 4.994], [-1.572, 2.554, 5.903], [-1.572, 0.59, 5.897], [-4.718, 2.556, 5.905], [-4.72, 0.59, 5.899], [-1.568, 5.106, 7.686], [-4.722, 5.108, 7.688], [-1.57, 3.214, 7.742], [-4.718, 3.215, 7.747], [-3.144, 0.588, 8.584], [-0.003, 0.592, 8.601], [-3.142, 2.55, 8.653], [-0.001, 2.557, 8.662], [-3.154, 5.09, 10.331], [-6.288, 5.104, 10.365], [-3.135, 3.208, 10.498], [-0.003, 3.226, 10.507], [-4.718, 0.664, 11.214], [-1.574, 0.595, 11.262], [-4.724, 2.707, 11.549], [-1.561, 2.713, 11.573], [-1.794, 5.018, 12.494], [-4.553, 0.094, 12.498], [-6.215, 2.962, 13.622], [-3.11, 0.424, 13.639], [-4.339, 3.808, 13.893], [-1.158, 1.306, 13.965], [-1.821, 3.831, 14.114], [-6.195, 4.633, 14.174], [-3.075, 2.078, 14.242], [-5.017, 1.322, 14.29], [-1.887, 2.168, 15.637], [-5.021, 4.691, 15.618], [-3.072, 0.392, 15.796], [-6.217, 2.97, 15.817], [-0.61, 0.417, 16.188], [-3.745, 2.962, 16.236], [-1.815, 3.774, 16.35], [-4.96, 1.213, 16.364], [-0.597, 3.832, 17.626], [-3.735, 1.27, 17.624], [-1.799, 2.078, 17.787], [-4.952, 4.626, 17.783], [-5.624, 2.094, 18.202], [-2.477, 4.638, 18.205], [-0.546, 0.346, 18.361], [-3.688, 2.89, 18.361], [-5.614, 0.41, 19.626], [-2.464, 2.957, 19.617], [-0.529, 3.756, 19.784], [-3.681, 1.21, 19.771], [-4.352, 3.774, 20.186], [-1.208, 1.226, 20.201], [-5.575, 2.031, 20.361], [-2.422, 4.578, 20.352]]}, "structure_relaxed_in_r2scan": {"lattice_angstrom": [[0.0, 5.098, 0.0], [-6.291, 0.0, 0.0], [1.959, -2.067, 38.874]], "species": ["B", "B", "Cr", "Cr", "Cr", "Cr", "B", "B", "B", "Cr", "Cr", "B", "Cr", "Cr", "B", "B", "N", "N", "Ga", "Ga", "Al", "Al", "N", "N", "N", "N", "Ga", "Ga", "Al", "Al", "N", "N", "N", "N", "Ga", "Ga", "Al", "N", "Al", "N", "Ga", "N", "Ga", "N", "Al", "N", "Al", "N", "Ga", "N", "Ga", "N", "Al", "N", "Al", "N", "Ga", "N", "Ga", "N", "Al", "N", "Al", "N", "Ga", "N", "Ga", "N", "Al", "N", "Al", "N", "Ga", "N", "Ga", "N", "Al", "Al", "N", "N", "N", "N", "Ga", "Ga", "Al", "Al", "N", "N", "N", "N", "Ga", "Ga", "B", "B", "B", "B", "Cr", "Cr", "Cr", "B", "B", "Cr", "B", "B", "Cr", "Cr", "Cr", "Cr", "B", "B", "B", "B", "Cr", "Cr", "Cr", "Cr", "B", "B", "B", "B", "Cr", "Cr", "Cr", "Cr", "B", "B"], "cartesian_positions_angstrom": [[-3.052, 1.682, -17.292], [-6.197, 4.218, -17.283], [-4.257, 5.016, -17.096], [-1.124, 2.465, -17.09], [-4.94, 2.487, -16.689], [-1.796, 5.03, -16.648], [-6.15, 0.739, -16.535], [-2.981, 3.274, -16.474], [-4.935, 0.846, -15.25], [-6.137, 4.175, -15.186], [-2.993, 1.478, -15.21], [-1.799, 3.328, -15.11], [-3.705, 4.217, -14.763], [-0.505, 1.545, -14.732], [-4.875, 2.445, -14.514], [-1.832, 5.072, -13.902], [-0.496, 5.051, -13.299], [-3.081, 0.42, -13.235], [-3.027, 2.534, -13.11], [-6.326, 2.971, -13.021], [-3.168, 5.081, -11.402], [-0.076, 5.126, -11.398], [-3.102, 3.189, -11.321], [-6.259, 3.259, -11.174], [-4.747, 0.582, -10.516], [-1.614, 0.589, -10.449], [-4.68, 2.527, -10.414], [-1.559, 2.532, -10.382], [-4.729, 5.099, -8.659], [-1.581, 5.101, -8.63], [-4.699, 3.206, -8.614], [-1.573, 3.212, -8.589], [-6.292, 0.582, -7.734], [-3.159, 0.581, -7.733], [-6.28, 2.546, -7.71], [-3.143, 2.542, -7.694], [-6.29, 0.01, -5.905], [-6.288, 3.213, -5.903], [-3.149, 0.01, -5.904], [-3.145, 3.214, -5.894], [-1.573, 2.55, -4.994], [-1.573, 0.584, -4.994], [-4.718, 2.55, -4.994], [-4.718, 0.584, -4.994], [-4.718, 0.012, -3.178], [-4.718, 3.217, -3.178], [-1.573, 0.012, -3.178], [-1.573, 3.217, -3.178], [-6.291, 2.55, -2.27], [-6.291, 0.584, -2.27], [-3.145, 2.55, -2.27], [-3.145, 0.584, -2.27], [-3.145, 0.012, -0.454], [-3.145, 3.217, -0.454], [-6.291, 0.012, -0.454], [-6.291, 3.217, -0.454], [-4.718, 2.55, 0.454], [-4.718, 0.584, 0.454], [-1.573, 2.55, 0.454], [-1.573, 0.584, 0.454], [-1.573, 0.012, 2.27], [-1.573, 3.217, 2.27], [-4.718, 0.012, 2.27], [-4.718, 3.217, 2.27], [-3.145, 2.55, 3.178], [-3.145, 0.584, 3.178], [-6.291, 2.55, 3.178], [-6.291, 0.584, 3.178], [-6.291, 0.012, 4.994], [-6.291, 3.217, 4.994], [-3.145, 0.012, 4.994], [-3.145, 3.217, 4.994], [-1.572, 2.555, 5.918], [-1.572, 0.592, 5.884], [-4.719, 2.556, 5.919], [-4.72, 0.593, 5.883], [-1.573, 5.112, 7.691], [-4.727, 5.114, 7.688], [-1.573, 3.218, 7.737], [-4.721, 3.219, 7.74], [-3.151, 0.599, 8.56], [-0.005, 0.602, 8.582], [-3.145, 2.558, 8.676], [-0.004, 2.564, 8.682], [-3.175, 5.106, 10.33], [-6.301, 5.116, 10.366], [-3.145, 3.225, 10.497], [-0.01, 3.241, 10.5], [-4.731, 0.662, 11.189], [-1.597, 0.618, 11.2], [-4.731, 2.694, 11.565], [-1.566, 2.722, 11.603], [-1.794, 5.094, 12.486], [-4.591, 0.236, 12.562], [-6.116, 2.979, 13.628], [-3.031, 0.498, 13.627], [-4.2, 3.832, 13.873], [-1.055, 1.31, 13.983], [-1.685, 3.865, 14.114], [-6.054, 4.675, 14.075], [-2.942, 2.123, 14.262], [-4.892, 1.375, 14.262], [-1.776, 2.215, 15.641], [-4.91, 4.738, 15.586], [-2.96, 0.444, 15.767], [-6.104, 3.019, 15.814], [-0.494, 0.454, 16.168], [-3.633, 3.009, 16.225], [-1.701, 3.821, 16.347], [-4.849, 1.248, 16.355], [-0.493, 3.878, 17.625], [-3.626, 1.312, 17.614], [-1.69, 2.117, 17.765], [-4.854, 4.671, 17.767], [-5.514, 2.133, 18.195], [-2.371, 4.679, 18.196], [-0.442, 0.388, 18.366], [-3.579, 2.926, 18.362], [-5.502, 0.458, 19.614], [-2.352, 3.004, 19.609], [-0.419, 3.805, 19.796], [-3.571, 1.261, 19.771], [-4.243, 3.818, 20.192], [-1.096, 1.269, 20.206], [-5.464, 2.076, 20.353], [-2.317, 4.626, 20.344]]}}, {"contact_face": "(111)", "contact_strains_percent": [0.6, -3.7], "area_angstrom2": 32.1, "formula": "Al18B28Cr28Ga20N39", "electron_barrier_eV": 1.76, "hole_barrier_eV": 2.42, "interface_energy_J_per_m2": 2.98, "rough_electron_barrier_at_the_opposite_face_eV": 1.38, "k_mesh": [6, 4, 1], "largest_force_eV_per_angstrom": 0.102, "relaxation_settled": true, "thickest_mixed_layer_angstrom": 0.4, "contact_atoms": 56, "contact_atoms_over_3.6_angstrom_from_the_semiconductors": 39, "structure_from_the_learned_potential": {"lattice_angstrom": [[0.0, 5.098, 0.0], [-6.291, 0.0, 0.0], [2.296, 2.132, 40.653]], "species": ["B", "B", "Cr", "Cr", "Cr", "Cr", "B", "B", "B", "Cr", "B", "Cr", "Cr", "Cr", "B", "N", "B", "N", "N", "Ga", "Ga", "Al", "Al", "N", "N", "N", "N", "Ga", "Ga", "Al", "Al", "N", "N", "N", "N", "Ga", "Ga", "Al", "N", "Al", "N", "Ga", "N", "Ga", "N", "Al", "N", "Al", "N", "Ga", "N", "Ga", "N", "Al", "N", "Al", "N", "Ga", "N", "Ga", "N", "Al", "N", "Al", "N", "Ga", "N", "Ga", "N", "Al", "N", "Al", "N", "Ga", "N", "Ga", "N", "Al", "Al", "N", "N", "Ga", "N", "Ga", "N", "N", "Al", "N", "Al", "Ga", "Ga", "N", "N", "B", "B", "Cr", "Cr", "Cr", "B", "Cr", "B", "B", "B", "Cr", "Cr", "Cr", "Cr", "B", "B", "B", "B", "Cr", "Cr", "Cr", "Cr", "B", "B", "B", "B", "Cr", "Cr", "Cr", "Cr", "B", "B", "B", "B", "Cr", "Cr", "Cr", "Cr", "B", "B"], "cartesian_positions_angstrom": [[-0.32, 3.31, -17.662], [-3.48, 0.781, -17.63], [-2.26, 2.534, -17.484], [-5.416, 5.066, -17.444], [-1.577, 5.063, -17.059], [-4.744, 2.5, -17.023], [-0.358, 1.689, -16.897], [-3.535, 4.291, -16.893], [-1.574, 1.609, -15.689], [-0.411, 3.429, -15.565], [-4.716, 4.182, -15.543], [-3.53, 0.894, -15.452], [-2.796, 3.349, -15.287], [-5.982, 0.828, -15.061], [-4.735, 2.632, -14.728], [-1.539, 3.647, -13.83], [-1.587, 5.098, -13.486], [-0.275, 0.616, -13.159], [-2.886, 0.58, -13.149], [-0.02, 2.571, -13.142], [-3.164, 2.468, -13.091], [-3.153, 5.08, -11.356], [-6.294, 5.104, -11.346], [-6.265, 3.21, -11.352], [-3.163, 3.193, -11.339], [-4.721, 0.575, -10.476], [-1.577, 0.563, -10.434], [-1.57, 2.525, -10.429], [-4.719, 2.533, -10.41], [-4.719, 5.099, -8.622], [-1.573, 5.096, -8.612], [-1.571, 3.202, -8.635], [-4.72, 3.206, -8.624], [-6.289, 0.577, -7.725], [-3.149, 0.577, -7.725], [-3.143, 2.541, -7.709], [-0.002, 2.541, -7.706], [-6.289, 0.008, -5.894], [-6.292, 3.212, -5.908], [-3.146, 0.008, -5.895], [-3.145, 3.212, -5.909], [-1.573, 2.55, -4.994], [-1.573, 0.584, -4.994], [-4.718, 2.55, -4.994], [-4.718, 0.584, -4.994], [-4.718, 0.012, -3.178], [-4.718, 3.217, -3.178], [-1.573, 0.012, -3.178], [-1.573, 3.217, -3.178], [-6.291, 2.55, -2.27], [-6.291, 0.584, -2.27], [-3.145, 2.55, -2.27], [-3.145, 0.584, -2.27], [-3.145, 0.012, -0.454], [-3.145, 3.217, -0.454], [-6.291, 0.012, -0.454], [-6.291, 3.217, -0.454], [-4.718, 2.55, 0.454], [-4.718, 0.584, 0.454], [-1.573, 2.55, 0.454], [-1.573, 0.584, 0.454], [-1.573, 0.012, 2.27], [-1.573, 3.217, 2.27], [-4.718, 0.012, 2.27], [-4.718, 3.217, 2.27], [-3.145, 2.55, 3.178], [-3.145, 0.584, 3.178], [-6.291, 2.55, 3.178], [-6.291, 0.584, 3.178], [-6.291, 0.012, 4.994], [-6.291, 3.217, 4.994], [-3.145, 0.012, 4.994], [-3.145, 3.217, 4.994], [-1.569, 2.55, 5.886], [-1.569, 0.586, 5.917], [-4.722, 2.55, 5.885], [-4.722, 0.586, 5.913], [-4.727, 5.105, 7.717], [-1.561, 5.106, 7.725], [-4.732, 3.213, 7.71], [-1.561, 3.214, 7.714], [-3.146, 2.54, 8.559], [-3.148, 0.586, 8.62], [0.0, 2.539, 8.614], [-6.286, 0.579, 8.688], [-3.17, 3.231, 10.352], [-3.171, 5.1, 10.405], [-6.285, 3.225, 10.459], [-6.26, 5.102, 10.518], [-1.628, 2.672, 11.313], [-4.687, 2.533, 11.313], [-1.621, 0.652, 11.338], [-4.669, 0.598, 11.422], [-1.122, 1.038, 12.778], [-4.282, 3.65, 13.15], [-3.11, 0.32, 13.17], [-6.246, 2.894, 13.376], [-5.499, 0.291, 13.579], [-1.181, 4.62, 13.724], [-2.352, 2.831, 13.746], [-4.304, 2.074, 13.774], [-2.39, 4.558, 15.034], [-5.523, 1.968, 15.047], [-1.174, 1.182, 15.176], [-4.316, 3.748, 15.244], [-0.494, 3.735, 15.608], [-3.634, 1.171, 15.622], [-5.572, 0.371, 15.772], [-2.43, 2.937, 15.802], [-0.512, 0.313, 17.03], [-3.654, 2.855, 17.048], [-5.585, 2.055, 17.195], [-2.441, 4.606, 17.208], [-1.764, 2.037, 17.613], [-4.916, 4.594, 17.626], [-0.556, 3.791, 17.773], [-3.699, 1.239, 17.774], [-1.779, 3.722, 19.032], [-4.925, 1.176, 19.033], [-0.567, 0.374, 19.19], [-3.711, 2.922, 19.19], [-3.039, 0.36, 19.615], [-6.184, 2.908, 19.611], [-1.827, 2.108, 19.77], [-4.972, 4.657, 19.768], [-3.05, 2.04, 21.034], [-6.198, 4.588, 21.018], [-1.837, 3.79, 21.186], [-4.984, 1.241, 21.19], [-4.308, 3.772, 21.59], [-1.164, 1.229, 21.6], [-3.085, 0.417, 21.769], [-6.24, 2.971, 21.766]]}, "structure_relaxed_in_r2scan": {"lattice_angstrom": [[0.0, 5.098, 0.0], [-6.291, 0.0, 0.0], [2.311, 2.079, 40.716]], "species": ["B", "B", "Cr", "Cr", "Cr", "Cr", "B", "B", "B", "Cr", "B", "Cr", "Cr", "Cr", "B", "N", "B", "N", "N", "Ga", "Ga", "Al", "Al", "N", "N", "N", "N", "Ga", "Ga", "Al", "Al", "N", "N", "N", "N", "Ga", "Ga", "Al", "N", "Al", "N", "Ga", "N", "Ga", "N", "Al", "N", "Al", "N", "Ga", "N", "Ga", "N", "Al", "N", "Al", "N", "Ga", "N", "Ga", "N", "Al", "N", "Al", "N", "Ga", "N", "Ga", "N", "Al", "N", "Al", "N", "Ga", "N", "Ga", "N", "Al", "Al", "N", "N", "Ga", "N", "Ga", "N", "N", "Al", "N", "Al", "Ga", "Ga", "N", "N", "B", "B", "Cr", "Cr", "Cr", "B", "Cr", "B", "B", "B", "Cr", "Cr", "Cr", "Cr", "B", "B", "B", "B", "Cr", "Cr", "Cr", "Cr", "B", "B", "B", "B", "Cr", "Cr", "Cr", "Cr", "B", "B", "B", "B", "Cr", "Cr", "Cr", "Cr", "B", "B"], "cartesian_positions_angstrom": [[-0.316, 3.321, -17.66], [-3.48, 0.794, -17.641], [-2.253, 2.548, -17.489], [-5.419, 5.077, -17.444], [-1.58, 5.06, -17.055], [-4.741, 2.508, -16.99], [-0.365, 1.701, -16.906], [-3.538, 4.306, -16.89], [-1.563, 1.609, -15.677], [-0.407, 3.442, -15.559], [-4.713, 4.211, -15.514], [-3.541, 0.898, -15.507], [-2.811, 3.33, -15.316], [-5.966, 0.848, -15.088], [-4.73, 2.641, -14.73], [-1.553, 3.687, -13.845], [-1.605, 5.125, -13.461], [-0.3, 0.637, -13.128], [-2.889, 0.606, -13.099], [-0.044, 2.577, -13.176], [-3.153, 2.49, -13.111], [-3.148, 5.093, -11.351], [-6.297, 5.112, -11.36], [-6.265, 3.217, -11.362], [-3.16, 3.205, -11.328], [-4.724, 0.586, -10.46], [-1.57, 0.572, -10.409], [-1.566, 2.529, -10.449], [-4.72, 2.542, -10.43], [-4.72, 5.103, -8.632], [-1.571, 5.099, -8.616], [-1.568, 3.203, -8.631], [-4.72, 3.208, -8.621], [-6.287, 0.581, -7.712], [-3.149, 0.58, -7.717], [-3.143, 2.542, -7.72], [-0.001, 2.542, -7.714], [-6.289, 0.008, -5.9], [-6.291, 3.21, -5.901], [-3.147, 0.008, -5.902], [-3.145, 3.21, -5.905], [-1.573, 2.55, -4.994], [-1.573, 0.584, -4.994], [-4.718, 2.55, -4.994], [-4.718, 0.584, -4.994], [-4.718, 0.012, -3.178], [-4.718, 3.217, -3.178], [-1.573, 0.012, -3.178], [-1.573, 3.217, -3.178], [-6.291, 2.55, -2.27], [-6.291, 0.584, -2.27], [-3.145, 2.55, -2.27], [-3.145, 0.584, -2.27], [-3.145, 0.012, -0.454], [-3.145, 3.217, -0.454], [-6.291, 0.012, -0.454], [-6.291, 3.217, -0.454], [-4.718, 2.55, 0.454], [-4.718, 0.584, 0.454], [-1.573, 2.55, 0.454], [-1.573, 0.584, 0.454], [-1.573, 0.012, 2.27], [-1.573, 3.217, 2.27], [-4.718, 0.012, 2.27], [-4.718, 3.217, 2.27], [-3.145, 2.55, 3.178], [-3.145, 0.584, 3.178], [-6.291, 2.55, 3.178], [-6.291, 0.584, 3.178], [-6.291, 0.012, 4.994], [-6.291, 3.217, 4.994], [-3.145, 0.012, 4.994], [-3.145, 3.217, 4.994], [-1.572, 2.552, 5.894], [-1.571, 0.592, 5.901], [-4.721, 2.553, 5.897], [-4.72, 0.592, 5.902], [-4.728, 5.12, 7.726], [-1.569, 5.12, 7.727], [-4.734, 3.228, 7.698], [-1.579, 3.229, 7.691], [-3.153, 2.564, 8.589], [-3.146, 0.608, 8.617], [-0.017, 2.566, 8.61], [-6.294, 0.608, 8.659], [-3.183, 3.258, 10.364], [-3.175, 5.136, 10.429], [-6.326, 3.266, 10.394], [-6.267, 5.137, 10.51], [-1.628, 2.737, 11.365], [-4.745, 2.582, 11.327], [-1.618, 0.671, 11.374], [-4.682, 0.637, 11.387], [-1.097, 1.04, 12.817], [-4.291, 3.622, 13.158], [-3.097, 0.29, 13.217], [-6.241, 2.862, 13.467], [-5.5, 0.283, 13.642], [-1.168, 4.599, 13.754], [-2.345, 2.822, 13.779], [-4.295, 2.037, 13.809], [-2.371, 4.537, 15.071], [-5.502, 1.933, 15.104], [-1.156, 1.147, 15.242], [-4.3, 3.713, 15.27], [-0.476, 3.706, 15.656], [-3.609, 1.146, 15.665], [-5.548, 0.336, 15.827], [-2.405, 2.907, 15.845], [-0.488, 0.279, 17.085], [-3.632, 2.826, 17.089], [-5.56, 2.021, 17.243], [-2.417, 4.569, 17.255], [-1.745, 2.009, 17.653], [-4.894, 4.558, 17.669], [-0.531, 3.758, 17.831], [-3.675, 1.209, 17.828], [-1.758, 3.683, 19.082], [-4.904, 1.138, 19.083], [-0.549, 0.339, 19.243], [-3.69, 2.884, 19.24], [-3.019, 0.328, 19.671], [-6.162, 2.876, 19.659], [-1.805, 2.076, 19.829], [-4.952, 4.625, 19.823], [-3.034, 2.002, 21.088], [-6.181, 4.552, 21.066], [-1.821, 3.752, 21.24], [-4.964, 1.203, 21.252], [-4.283, 3.745, 21.641], [-1.144, 1.195, 21.668], [-3.064, 0.382, 21.831], [-6.218, 2.935, 21.824]]}}, {"contact_face": "(111)", "contact_strains_percent": [0.6, -3.7], "area_angstrom2": 64.1, "formula": "Al36B56Cr56Ga40N76", "electron_barrier_eV": 1.85, "hole_barrier_eV": 2.33, "interface_energy_J_per_m2": 3.23, "rough_electron_barrier_at_the_opposite_face_eV": 1.28, "k_mesh": [4, 4, 1], "largest_force_eV_per_angstrom": 0.114, "relaxation_settled": true, "thickest_mixed_layer_angstrom": 0.0, "contact_atoms": 112, "contact_atoms_over_3.6_angstrom_from_the_semiconductors": 78, "structure_from_the_learned_potential": {"lattice_angstrom": [[6.291, 5.098, 0.0], [-6.291, 5.098, 0.0], [-0.655, 4.14, 40.45]], "species": ["B", "B", "B", "B", "Cr", "Cr", "Cr", "Cr", "Cr", "Cr", "Cr", "Cr", "B", "B", "B", "B", "B", "B", "B", "Cr", "Cr", "B", "Cr", "Cr", "Cr", "Cr", "Cr", "B", "Cr", "B", "B", "B", "N", "N", "N", "Ga", "Ga", "Ga", "Ga", "N", "Al", "Al", "N", "N", "Al", "N", "N", "Al", "N", "N", "N", "Ga", "Ga", "Ga", "Ga", "N", "Al", "Al", "N", "N", "Al", "N", "N", "Al", "N", "N", "N", "N", "Ga", "Ga", "Ga", "Ga", "Al", "N", "Al", "N", "Al", "N", "Al", "N", "Ga", "N", "Ga", "N", "Ga", "N", "Ga", "N", "Al", "N", "Al", "N", "Al", "N", "Al", "N", "Ga", "N", "Ga", "N", "Ga", "N", "Ga", "N", "Al", "N", "Al", "N", "Al", "N", "Al", "N", "Ga", "N", "Ga", "N", "Ga", "N", "Ga", "N", "Al", "N", "Al", "N", "Al", "N", "Al", "N", "Ga", "N", "Ga", "N", "Ga", "N", "Ga", "N", "Al", "N", "Al", "N", "Al", "N", "Al", "N", "Ga", "N", "Ga", "N", "Ga", "N", "Ga", "N", "N", "Al", "Al", "Al", "N", "N", "Al", "N", "Ga", "Ga", "Ga", "N", "Ga", "N", "N", "N", "N", "N", "Al", "N", "Al", "N", "Al", "Al", "Ga", "Ga", "N", "N", "Ga", "Ga", "N", "N", "B", "B", "B", "Cr", "B", "Cr", "Cr", "Cr", "Cr", "B", "B", "B", "Cr", "Cr", "Cr", "B", "B", "B", "B", "B", "Cr", "Cr", "Cr", "Cr", "Cr", "Cr", "Cr", "Cr", "B", "B", "B", "B", "B", "B", "B", "B", "Cr", "Cr", "Cr", "Cr", "Cr", "Cr", "Cr", "Cr", "B", "B", "B", "B", "B", "B", "B", "B", "Cr", "Cr", "Cr", "Cr", "Cr", "Cr", "Cr", "Cr", "B", "B", "B", "B", "B", "B", "B", "B", "Cr", "Cr", "Cr", "Cr", "Cr", "Cr", "Cr", "Cr", "B", "B", "B", "B"], "cartesian_positions_angstrom": [[-2.022, 7.91, -17.409], [-0.468, 1.526, -17.392], [-3.597, 4.082, -17.379], [1.096, 5.347, -17.349], [2.328, 3.612, -17.277], [-5.533, 4.886, -17.204], [-0.812, 6.155, -17.202], [-2.384, 2.34, -17.195], [-0.158, 3.614, -16.816], [-3.272, 6.186, -16.788], [4.542, 4.897, -16.784], [1.432, 7.451, -16.774], [1.078, 1.875, -16.684], [-0.52, 8.281, -16.635], [2.628, 5.69, -16.618], [-2.062, 4.44, -16.602], [2.968, 4.461, -15.413], [-0.147, 7.127, -15.392], [-4.85, 5.85, -15.376], [-2.132, 7.774, -15.322], [-3.689, 4.112, -15.277], [-1.753, 3.23, -15.246], [-0.559, 1.416, -15.252], [0.986, 5.343, -15.086], [1.735, 2.801, -14.992], [0.128, 9.271, -14.878], [3.234, 6.555, -14.845], [-0.167, 3.548, -14.74], [-1.409, 5.34, -14.707], [1.385, 7.547, -14.616], [-3.44, 6.136, -14.398], [4.685, 5.714, -13.51], [-3.023, 5.158, -13.393], [-0.088, 5.588, -13.226], [-0.228, 0.494, -13.19], [3.183, 3.456, -13.18], [-0.378, 7.498, -13.154], [-3.264, 3.028, -13.124], [0.497, 2.405, -13.032], [3.414, 5.491, -12.984], [0.004, 5.051, -11.435], [-3.121, 5.112, -11.406], [-0.044, 8.266, -11.384], [0.022, 3.149, -11.364], [-0.021, 10.138, -11.348], [-3.155, 3.215, -11.294], [3.15, 3.263, -11.263], [3.164, 5.161, -11.171], [-4.709, 5.666, -10.53], [-1.569, 5.66, -10.502], [1.53, 5.673, -10.444], [1.524, 7.619, -10.445], [-1.55, 2.525, -10.431], [-1.584, 7.62, -10.405], [1.595, 2.532, -10.394], [4.769, 5.681, -10.372], [-4.713, 5.095, -8.642], [-1.572, 5.099, -8.641], [1.562, 8.304, -8.652], [-1.568, 3.21, -8.642], [1.555, 5.098, -8.605], [1.57, 3.203, -8.612], [-1.571, 8.295, -8.611], [4.735, 5.091, -8.571], [-3.146, 5.673, -7.746], [3.139, 5.676, -7.724], [-0.011, 5.675, -7.724], [0.021, 0.577, -7.716], [3.143, 7.644, -7.724], [-0.006, 2.541, -7.702], [0.004, 7.637, -7.702], [-3.145, 7.636, -7.697], [-0.003, 5.105, -5.892], [-0.002, 3.212, -5.906], [-3.145, 5.104, -5.902], [-3.147, 3.211, -5.919], [3.144, 5.107, -5.89], [3.145, 3.212, -5.904], [0.007, 0.007, -5.888], [0.001, 8.309, -5.906], [-1.573, 2.55, -4.994], [4.718, 5.681, -4.994], [1.573, 7.647, -4.994], [1.573, 5.681, -4.994], [1.573, 2.55, -4.994], [-4.718, 5.681, -4.994], [-1.573, 7.647, -4.994], [-1.573, 5.681, -4.994], [1.573, 5.109, -3.178], [1.573, 3.217, -3.178], [-1.573, 5.109, -3.178], [-1.573, 3.217, -3.178], [4.718, 5.109, -3.178], [-1.573, 8.314, -3.178], [-4.718, 5.109, -3.178], [1.573, 8.314, -3.178], [0.0, 2.55, -2.27], [0.0, 0.584, -2.27], [-3.145, 2.55, -2.27], [3.145, 5.681, -2.27], [3.145, 2.55, -2.27], [-3.145, 5.681, -2.27], [0.0, 7.647, -2.27], [0.0, 5.681, -2.27], [3.145, 5.109, -0.454], [3.145, 3.217, -0.454], [0.0, 5.109, -0.454], [0.0, 3.217, -0.454], [0.0, 0.012, -0.454], [0.0, 8.314, -0.454], [-3.145, 5.109, -0.454], [-3.145, 3.217, -0.454], [1.573, 2.55, 0.454], [-4.718, 5.681, 0.454], [-1.573, 2.55, 0.454], [4.718, 5.681, 0.454], [-1.573, 7.647, 0.454], [-1.573, 5.681, 0.454], [1.573, 7.647, 0.454], [1.573, 5.681, 0.454], [4.718, 5.109, 2.27], [-1.573, 8.314, 2.27], [1.573, 5.109, 2.27], [1.573, 3.217, 2.27], [-4.718, 5.109, 2.27], [1.573, 8.314, 2.27], [-1.573, 5.109, 2.27], [-1.573, 3.217, 2.27], [3.145, 2.55, 3.178], [-3.145, 5.681, 3.178], [0.0, 2.55, 3.178], [0.0, 0.584, 3.178], [0.0, 7.647, 3.178], [0.0, 5.681, 3.178], [-3.145, 2.55, 3.178], [3.145, 5.681, 3.178], [0.0, 0.012, 4.994], [0.0, 8.314, 4.994], [3.145, 5.109, 4.994], [3.145, 3.217, 4.994], [-3.145, 5.109, 4.994], [-3.145, 3.217, 4.994], [0.0, 5.109, 4.994], [0.0, 3.217, 4.994], [-1.572, 7.65, 5.886], [-1.577, 5.685, 5.912], [1.571, 2.547, 5.875], [-4.718, 5.682, 5.912], [1.577, 7.646, 5.883], [1.577, 5.686, 5.914], [-1.574, 2.55, 5.894], [4.715, 5.683, 5.928], [1.568, 3.217, 7.683], [-1.582, 5.104, 7.718], [-4.715, 5.102, 7.719], [1.581, 5.107, 7.725], [1.586, 8.31, 7.704], [-1.568, 8.312, 7.71], [4.71, 5.111, 7.747], [-1.575, 3.211, 7.726], [-3.161, 7.637, 8.555], [0.017, 7.629, 8.569], [0.017, 2.55, 8.589], [-0.002, 5.67, 8.622], [3.142, 7.64, 8.609], [0.013, 0.591, 8.655], [-3.16, 5.671, 8.667], [3.135, 5.69, 8.707], [3.098, 3.242, 10.33], [0.06, 8.34, 10.369], [-0.06, 5.087, 10.425], [0.031, 3.189, 10.418], [0.012, 10.192, 10.441], [-3.14, 3.222, 10.457], [-3.106, 5.125, 10.503], [3.121, 5.108, 10.558], [-1.576, 7.739, 11.138], [-1.545, 2.513, 11.254], [-1.554, 5.812, 11.305], [4.766, 5.661, 11.405], [1.566, 7.726, 11.396], [1.612, 2.65, 11.411], [1.424, 5.651, 11.444], [-4.698, 5.656, 11.53], [0.733, 6.129, 12.831], [-4.256, 4.881, 12.856], [3.671, 3.458, 13.094], [0.097, 0.592, 13.254], [-1.124, 2.431, 13.275], [1.805, 4.408, 13.328], [-1.366, 6.801, 13.365], [-3.019, 3.136, 13.431], [4.065, 5.625, 13.624], [-1.05, 8.932, 13.684], [0.481, 2.706, 13.7], [-2.765, 5.19, 13.743], [-0.723, 4.508, 13.738], [0.908, 8.207, 13.777], [-3.883, 6.988, 13.79], [2.113, 6.472, 13.841], [0.791, 1.479, 15.074], [2.423, 5.269, 15.092], [-0.731, 7.825, 15.093], [-2.354, 4.047, 15.111], [3.635, 3.516, 15.232], [-4.291, 4.839, 15.243], [0.483, 6.073, 15.249], [-1.107, 2.271, 15.301], [5.845, 4.82, 15.639], [1.12, 3.56, 15.668], [-2.022, 6.111, 15.669], [2.708, 7.377, 15.688], [3.939, 5.628, 15.828], [-0.806, 4.365, 15.836], [-3.96, 6.916, 15.845], [0.774, 8.18, 15.85], [-3.608, 5.698, 17.084], [4.272, 4.424, 17.082], [-0.451, 3.161, 17.1], [1.118, 6.962, 17.089], [-0.812, 7.782, 17.249], [0.757, 1.415, 17.253], [2.347, 5.228, 17.247], [-2.384, 3.961, 17.254], [1.435, 9.066, 17.668], [3.008, 2.695, 17.673], [4.576, 6.517, 17.682], [-0.138, 5.246, 17.667], [-2.07, 6.049, 17.823], [5.8, 4.777, 17.816], [1.082, 3.504, 17.826], [2.648, 7.32, 17.835], [-1.724, 4.844, 19.082], [-0.148, 8.667, 19.079], [1.423, 2.294, 19.084], [2.996, 6.111, 19.085], [1.066, 6.923, 19.236], [-3.652, 5.652, 19.239], [4.215, 4.374, 19.238], [-0.505, 3.102, 19.243], [-2.979, 3.109, 19.66], [-1.41, 6.932, 19.663], [0.163, 0.561, 19.669], [1.737, 4.383, 19.669], [-0.193, 5.189, 19.82], [1.382, 9.02, 19.818], [2.953, 2.642, 19.824], [4.527, 6.462, 19.827], [0.153, 3.983, 21.082], [1.732, 7.811, 21.057], [-2.997, 6.532, 21.084], [4.872, 5.252, 21.087], [2.943, 6.063, 21.233], [-1.779, 4.789, 21.236], [-0.198, 8.613, 21.228], [1.369, 2.241, 21.237], [-1.097, 2.247, 21.652], [0.465, 6.075, 21.643], [-4.258, 4.805, 21.663], [3.615, 3.522, 21.66], [1.689, 4.336, 21.823], [-3.024, 3.073, 21.807], [-1.466, 6.879, 21.811], [0.11, 0.506, 21.831]]}, "structure_relaxed_in_r2scan": {"lattice_angstrom": [[6.291, 5.098, 0.0], [-6.291, 5.098, 0.0], [-0.634, 4.122, 40.508]], "species": ["B", "B", "B", "B", "Cr", "Cr", "Cr", "Cr", "Cr", "Cr", "Cr", "Cr", "B", "B", "B", "B", "B", "B", "B", "Cr", "Cr", "B", "Cr", "Cr", "Cr", "Cr", "Cr", "B", "Cr", "B", "B", "B", "N", "N", "N", "Ga", "Ga", "Ga", "Ga", "N", "Al", "Al", "N", "N", "Al", "N", "N", "Al", "N", "N", "N", "Ga", "Ga", "Ga", "Ga", "N", "Al", "Al", "N", "N", "Al", "N", "N", "Al", "N", "N", "N", "N", "Ga", "Ga", "Ga", "Ga", "Al", "N", "Al", "N", "Al", "N", "Al", "N", "Ga", "N", "Ga", "N", "Ga", "N", "Ga", "N", "Al", "N", "Al", "N", "Al", "N", "Al", "N", "Ga", "N", "Ga", "N", "Ga", "N", "Ga", "N", "Al", "N", "Al", "N", "Al", "N", "Al", "N", "Ga", "N", "Ga", "N", "Ga", "N", "Ga", "N", "Al", "N", "Al", "N", "Al", "N", "Al", "N", "Ga", "N", "Ga", "N", "Ga", "N", "Ga", "N", "Al", "N", "Al", "N", "Al", "N", "Al", "N", "Ga", "N", "Ga", "N", "Ga", "N", "Ga", "N", "N", "Al", "Al", "Al", "N", "N", "Al", "N", "Ga", "Ga", "Ga", "N", "Ga", "N", "N", "N", "N", "N", "Al", "N", "Al", "N", "Al", "Al", "Ga", "Ga", "N", "N", "Ga", "Ga", "N", "N", "B", "B", "B", "Cr", "B", "Cr", "Cr", "Cr", "Cr", "B", "B", "B", "Cr", "Cr", "Cr", "B", "B", "B", "B", "B", "Cr", "Cr", "Cr", "Cr", "Cr", "Cr", "Cr", "Cr", "B", "B", "B", "B", "B", "B", "B", "B", "Cr", "Cr", "Cr", "Cr", "Cr", "Cr", "Cr", "Cr", "B", "B", "B", "B", "B", "B", "B", "B", "Cr", "Cr", "Cr", "Cr", "Cr", "Cr", "Cr", "Cr", "B", "B", "B", "B", "B", "B", "B", "B", "Cr", "Cr", "Cr", "Cr", "Cr", "Cr", "Cr", "Cr", "B", "B", "B", "B"], "cartesian_positions_angstrom": [[-2.031, 7.941, -17.415], [-0.467, 1.546, -17.399], [-3.592, 4.104, -17.392], [1.097, 5.38, -17.379], [2.312, 3.65, -17.276], [-5.535, 4.915, -17.212], [-0.828, 6.193, -17.207], [-2.387, 2.356, -17.202], [-0.159, 3.634, -16.809], [-3.277, 6.207, -16.808], [4.537, 4.93, -16.777], [1.426, 7.481, -16.795], [1.08, 1.891, -16.688], [-0.518, 8.315, -16.647], [2.622, 5.726, -16.622], [-2.074, 4.454, -16.604], [2.947, 4.508, -15.402], [-0.161, 7.149, -15.396], [-4.856, 5.867, -15.373], [-2.131, 7.816, -15.33], [-3.7, 4.132, -15.279], [-1.751, 3.25, -15.228], [-0.555, 1.465, -15.274], [0.935, 5.388, -15.164], [1.73, 2.817, -14.995], [0.148, 9.263, -14.88], [3.239, 6.581, -14.863], [-0.176, 3.577, -14.737], [-1.407, 5.363, -14.727], [1.382, 7.521, -14.614], [-3.455, 6.157, -14.372], [4.706, 5.679, -13.545], [-3.038, 5.188, -13.361], [-0.08, 5.62, -13.218], [-0.211, 0.51, -13.183], [3.198, 3.437, -13.196], [-0.38, 7.529, -13.168], [-3.293, 3.029, -13.147], [0.516, 2.427, -13.044], [3.448, 5.479, -12.982], [0.005, 5.066, -11.454], [-3.115, 5.119, -11.414], [-0.043, 8.288, -11.354], [0.019, 3.164, -11.354], [-0.021, 10.156, -11.352], [-3.156, 3.22, -11.296], [3.156, 3.263, -11.248], [3.171, 5.161, -11.188], [-4.706, 5.674, -10.505], [-1.564, 5.668, -10.48], [1.538, 5.681, -10.436], [1.527, 7.626, -10.456], [-1.553, 2.531, -10.446], [-1.578, 7.627, -10.41], [1.596, 2.54, -10.408], [4.767, 5.691, -10.359], [-4.711, 5.098, -8.653], [-1.571, 5.1, -8.651], [1.565, 8.303, -8.64], [-1.569, 3.21, -8.633], [1.557, 5.101, -8.618], [1.57, 3.204, -8.604], [-1.57, 8.297, -8.595], [4.736, 5.094, -8.58], [-3.145, 5.675, -7.736], [3.14, 5.678, -7.715], [-0.009, 5.677, -7.717], [0.022, 0.579, -7.708], [3.144, 7.644, -7.73], [-0.006, 2.541, -7.71], [0.006, 7.638, -7.707], [-3.146, 7.637, -7.703], [-0.003, 5.105, -5.9], [-0.002, 3.211, -5.9], [-3.146, 5.104, -5.909], [-3.146, 3.209, -5.911], [3.143, 5.107, -5.897], [3.145, 3.212, -5.896], [0.007, 0.007, -5.895], [0.002, 8.308, -5.897], [-1.573, 2.55, -4.994], [4.718, 5.681, -4.994], [1.573, 7.647, -4.994], [1.573, 5.681, -4.994], [1.573, 2.55, -4.994], [-4.718, 5.681, -4.994], [-1.573, 7.647, -4.994], [-1.573, 5.681, -4.994], [1.573, 5.109, -3.178], [1.573, 3.217, -3.178], [-1.573, 5.109, -3.178], [-1.573, 3.217, -3.178], [4.718, 5.109, -3.178], [-1.573, 8.314, -3.178], [-4.718, 5.109, -3.178], [1.573, 8.314, -3.178], [0.0, 2.55, -2.27], [0.0, 0.584, -2.27], [-3.145, 2.55, -2.27], [3.145, 5.681, -2.27], [3.145, 2.55, -2.27], [-3.145, 5.681, -2.27], [0.0, 7.647, -2.27], [0.0, 5.681, -2.27], [3.145, 5.109, -0.454], [3.145, 3.217, -0.454], [0.0, 5.109, -0.454], [0.0, 3.217, -0.454], [0.0, 0.012, -0.454], [0.0, 8.314, -0.454], [-3.145, 5.109, -0.454], [-3.145, 3.217, -0.454], [1.573, 2.55, 0.454], [-4.718, 5.681, 0.454], [-1.573, 2.55, 0.454], [4.718, 5.681, 0.454], [-1.573, 7.647, 0.454], [-1.573, 5.681, 0.454], [1.573, 7.647, 0.454], [1.573, 5.681, 0.454], [4.718, 5.109, 2.27], [-1.573, 8.314, 2.27], [1.573, 5.109, 2.27], [1.573, 3.217, 2.27], [-4.718, 5.109, 2.27], [1.573, 8.314, 2.27], [-1.573, 5.109, 2.27], [-1.573, 3.217, 2.27], [3.145, 2.55, 3.178], [-3.145, 5.681, 3.178], [0.0, 2.55, 3.178], [0.0, 0.584, 3.178], [0.0, 7.647, 3.178], [0.0, 5.681, 3.178], [-3.145, 2.55, 3.178], [3.145, 5.681, 3.178], [0.0, 0.012, 4.994], [0.0, 8.314, 4.994], [3.145, 5.109, 4.994], [3.145, 3.217, 4.994], [-3.145, 5.109, 4.994], [-3.145, 3.217, 4.994], [0.0, 5.109, 4.994], [0.0, 3.217, 4.994], [-1.572, 7.652, 5.899], [-1.577, 5.688, 5.899], [1.569, 2.547, 5.887], [-4.72, 5.685, 5.895], [1.574, 7.643, 5.888], [1.576, 5.685, 5.898], [-1.572, 2.549, 5.904], [4.715, 5.684, 5.916], [1.558, 3.22, 7.678], [-1.587, 5.11, 7.722], [-4.726, 5.105, 7.716], [1.576, 5.108, 7.726], [1.57, 8.313, 7.684], [-1.576, 8.316, 7.706], [4.702, 5.115, 7.754], [-1.578, 3.216, 7.712], [-3.172, 7.647, 8.575], [0.01, 7.635, 8.589], [0.007, 2.558, 8.612], [-0.001, 5.678, 8.603], [3.129, 7.646, 8.602], [0.009, 0.601, 8.638], [-3.173, 5.686, 8.635], [3.124, 5.694, 8.685], [3.068, 3.252, 10.336], [0.047, 8.348, 10.367], [-0.068, 5.105, 10.431], [0.006, 3.207, 10.422], [-0.006, 10.204, 10.447], [-3.164, 3.248, 10.388], [-3.119, 5.145, 10.489], [3.109, 5.118, 10.57], [-1.599, 7.757, 11.158], [-1.598, 2.541, 11.277], [-1.57, 5.85, 11.218], [4.752, 5.674, 11.354], [1.571, 7.768, 11.416], [1.576, 2.647, 11.454], [1.428, 5.652, 11.45], [-4.719, 5.641, 11.537], [0.729, 6.091, 12.845], [-4.226, 4.875, 12.877], [3.709, 3.477, 13.107], [0.121, 0.578, 13.277], [-1.089, 2.416, 13.274], [1.831, 4.38, 13.361], [-1.34, 6.784, 13.366], [-2.989, 3.116, 13.484], [4.109, 5.592, 13.706], [-1.006, 8.928, 13.696], [0.511, 2.686, 13.694], [-2.716, 5.175, 13.724], [-0.693, 4.461, 13.826], [0.948, 8.177, 13.798], [-3.83, 6.976, 13.823], [2.145, 6.444, 13.843], [0.824, 1.474, 15.087], [2.436, 5.266, 15.123], [-0.703, 7.81, 15.104], [-2.331, 4.047, 15.147], [3.657, 3.515, 15.266], [-4.256, 4.829, 15.291], [0.506, 6.056, 15.277], [-1.083, 2.256, 15.343], [5.875, 4.804, 15.649], [1.142, 3.556, 15.695], [-1.998, 6.108, 15.69], [2.741, 7.368, 15.72], [3.954, 5.617, 15.868], [-0.786, 4.363, 15.888], [-3.937, 6.912, 15.875], [0.801, 8.17, 15.879], [-3.584, 5.703, 17.124], [4.295, 4.419, 17.117], [-0.432, 3.158, 17.137], [1.143, 6.963, 17.124], [-0.785, 7.782, 17.286], [0.78, 1.413, 17.284], [2.367, 5.222, 17.28], [-2.362, 3.966, 17.296], [1.463, 9.07, 17.689], [3.033, 2.694, 17.704], [4.6, 6.516, 17.706], [-0.11, 5.248, 17.702], [-2.047, 6.055, 17.863], [5.821, 4.774, 17.851], [1.104, 3.504, 17.864], [2.668, 7.316, 17.874], [-1.703, 4.85, 19.124], [-0.126, 8.673, 19.114], [1.445, 2.297, 19.119], [3.013, 6.112, 19.125], [1.084, 6.935, 19.282], [-3.634, 5.658, 19.284], [4.236, 4.376, 19.279], [-0.488, 3.1, 19.278], [-2.953, 3.1, 19.702], [-1.381, 6.93, 19.709], [0.18, 0.563, 19.711], [1.761, 4.377, 19.712], [-0.171, 5.184, 19.86], [1.405, 9.023, 19.857], [2.976, 2.642, 19.868], [4.543, 6.459, 19.87], [0.172, 3.985, 21.124], [1.75, 7.821, 21.102], [-2.972, 6.534, 21.123], [4.888, 5.26, 21.13], [2.955, 6.066, 21.294], [-1.764, 4.788, 21.284], [-0.182, 8.618, 21.281], [1.388, 2.238, 21.28], [-1.091, 2.258, 21.693], [0.482, 6.074, 21.684], [-4.241, 4.819, 21.703], [3.638, 3.522, 21.711], [1.708, 4.331, 21.865], [-3.014, 3.081, 21.858], [-1.442, 6.88, 21.86], [0.125, 0.518, 21.875]]}}], "notes_on_the_results": {"notes": ["the search could add or remove atoms at the chemical potentials given, as if from a reservoir, and the interface energy includes what that gained; had the two crystals been their only source, with pure elements left over or the alloy's proportions shifted, the same cells would give 3.21 J/m², or less if those elements reacted in turn"]}, "run_times": ["structure search with the learned potential PET-MAD, 6 runs (126 to 264 atoms): 785 to 1,515 s each on 16 vCPUs (AMD EPYC, Intel Xeon).", "r²SCAN relaxation in our DFT code, 3 runs (126 to 264 atoms): 249 to 629 s each on 16 vCPUs (Intel Xeon).", "r²SCAN single point in our DFT code (126 atoms): 1,007 s on 16 vCPUs (Intel Xeon).", "r²SCAN single point in our DFT code (133 atoms): 133 s on 16 vCPUs (AMD EPYC).", "r²SCAN single point in our DFT code (264 atoms): 268 s on 60 vCPUs (Intel Xeon)."]}